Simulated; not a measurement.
{"formula": "Ni5Pt6", "space_group": "P1", "property": "surface energy and work function", "of": {"face": "(-2 1 1)", "terminations": ["Ni5Pt6, with Ni5Pt6 at 2.17 Å beneath it as cut", "Ni5Pt6, with Ni5Pt6 at 2.17 Å beneath it as cut"]}, "method": {"name": "r²SCAN on a slab", "program": "dft", "known_error": "In our r²SCAN tests on four faces of Fe and Ni, work functions were 0.25 to 1.0 eV too low, and Fe's mean surface energy matched measurement; other magnets' are untested."}, "notes": ["The slab was started in the crystal's magnetic order, and no other was tried at the face.", "The surface stress is rough: in our test on one face of a metal, it went from 0.8 to 1.9 N/m with the mesh and the thickness.", "The moments are sizes, for each element's outermost atoms, however deep those lie. Each is within a sphere whose radius is about 0.4 of its atom's shortest bond, so a change in that bond at the face changes the value by that alone.", "The slab's two sides end in the same planes, but their atoms may lie differently, so its energy and stress are their means, and any pair of numbers has one for each.", "The slab is bare and stoichiometric. A learned potential (PET-OMat) chose its cut and starting positions, from which r²SCAN relaxed it, with its middle held. A reconstruction may have been missed, and no other thickness was tried.", "The values leave out spin–orbit coupling.", "The remaining notes are on the crystal's structure and ground state.", "r²SCAN can give a metal moments that are too large, or that the real one lacks, and can choose the wrong order."], "structure": {"cell": {"a": 4.587, "b": 5.988, "c": 6.02, "alpha": 107.52, "beta": 104.83, "gamma": 97.57}, "sites": [["Ni", "1a", 0, 0, 0], ["Ni", "1a", 0.0936, 0.8238, 0.3613], ["Ni", "1a", 0.3593, 0.2673, 0.4498], ["Ni", "1a", 0.7317, 0.5494, 0.9075], ["Ni", "1a", 0.9136, 0.1846, 0.6322], ["Pt", "1a", 0.1878, 0.6267, 0.7243], ["Pt", "1a", 0.2649, 0.4516, 0.0836], ["Pt", "1a", 0.4604, 0.099, 0.8083], ["Pt", "1a", 0.5435, 0.9146, 0.1849], ["Pt", "1a", 0.6535, 0.74, 0.5504], ["Pt", "1a", 0.8241, 0.3625, 0.2752]], "relaxed_in": "r²SCAN", "starting_structure": "a calculated one from the Alexandria database", "slab": {"atoms": 55, "thickness_A": 10.8, "surface_cell": {"a": 7.08, "b": 9.68, "gamma": 92.6}}}, "values": {"mean_surface_energy_J_per_m2": 1.76, "work_function_eV": [5.1, 5.13], "mean_tensile_surface_stress_averaged_over_directions_N_per_m": 3.2, "outer_atoms_move_out_from_slab_middle_A": [{"Pt": {"least": -0.1, "greatest": 0.04}, "Ni": -0.06}, {"Pt": 0.0, "Ni": -0.05}], "moment_within_spheres_of_topmost_atoms_μB": [{"Pt": 0.32, "Ni": 1.08}, {"Pt": 0.31, "Ni": 1.09}], "their_moment_within_spheres_in_the_crystal_μB": [{"Pt": 0.35, "Ni": 1.0}, {"Pt": 0.34, "Ni": 1.0}]}, "ground_state": {"method": "r²SCAN", "program": "dft", "energy_above_hull_meV_per_atom": 48, "magnetic_order": "ferromagnetic"}, "notes_on_the_results": {"notes": ["The cut breaks 32.1 Ni–Pt (2.62 to 2.74 Å), 10.2 Pt–Pt (2.64 to 2.72 Å) and 5.8 Ni–Ni (2.61 to 2.69 Å) bonds per nm², for the two new faces together."]}, "run_times": {"this_property": ["The learned potential PET-OMat, first guess at the structure, which DFT may not use (11 atoms): 11 s on 4 vCPUs (AMD EPYC).", "The learned potential PET-OMat, screening and relaxations of candidate slabs, 3 runs (at most 96 atoms): from 22 s (1 face) to 2.5 min (20 faces) on 16 vCPUs, summing to 3.4 min.", "r²SCAN relaxation in a fixed cell, 3 runs (55 atoms, 24 k-points, spin-polarised, cell with vacuum): from 6.8 min (4 steps) to 8.4 min (5 steps) on 16 vCPUs (AMD EPYC), summing to 22 min.", "r²SCAN single point, 6 runs (spin-polarised): from 2.8 min (11 atoms, 1,440 k-points) to 16 min (55 atoms, 48 k-points, cell with vacuum) on 16 vCPUs, summing to 45 min.", "Together these used 19 vCPU-hours.", "These runs were for 3 cuts of its faces together."]}}